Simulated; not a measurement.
{"formula": "LiSm2MnS5", "space_group": "Cmc2_1", "property": "refractive index and optical absorption", "method": {"name": "r²SCAN by independent particles, moved to HSE06's gap, without excitons, local fields, phonons or spin–orbit coupling", "program": "our DFT code", "known_error": "We have no test on magnets or with 4f electrons held in the core, and in our tests on 54 other crystals with direct gaps over 1.2 eV, it missed the refractive index measured below the gap by 3% on average."}, "notes": ["The onsets share the error of HSE06's gap. In our tests on 44 magnetic insulators of 3d metals, HSE06 missed the measured gap, mostly an edge of absorption, by 0.7 eV on average, and was usually too wide.", "The remaining notes are on the crystal's structure and ground state.", "Sm is calculated as trivalent, with its 4f electrons held in the core, so their moment and levels are left out. Its PAW file is pslibrary's, regenerated with an added f projector that was set by agreement with VASP.", "Sm's empty 4f level may really lie below the conduction band, and narrow the gap.", "r²SCAN can choose the wrong magnetic order, or give one to a crystal that really has none."], "caution": "Some of these results are doubtful; see the notes after them.", "values": {"refractive_index_at_long_wavelengths": 2.93, "electronic_permittivity": 8.57, "refractive_index_at_589_nm": 2.6, "refractive_index_at_589_nm_by_polarisation": {"along a": 2.74, "along b": 2.54, "along c": 2.53}, "birefringence_at_long_wavelengths": 0.22, "birefringence_at_589_nm": 0.293, "abbe_number": null, "onset_of_direct_absorption_at_1_per_μm_eV": 1.1, "onset_above_band_gap_eV": 0.06, "onset_of_direct_absorption_at_10_per_μm_eV": 1.62, "direct_absorption_at_589_nm_per_μm": 10, "efficiency_of_an_ideal_solar_cell_0.5_μm_thick_by_direct_absorption_percent": 30.0}, "structure": {"cell": {"a": 3.889, "b": 16.977, "c": 10.678}, "sites": [["Li", "4a", 0, 0.2225, 0], ["Sm", "4a", 0, 0.1119, 0.3068], ["Sm", "4a", 0, 0.1228, 0.6877], ["Mn", "4a", 0, 0.4075, 0.487], ["S", "4a", 0, 0.0326, 0.0631], ["S", "4a", 0, 0.2993, 0.3421], ["S", "4a", 0, 0.3138, 0.6511], ["S", "4a", 0, 0.3585, 0.9988], ["S", "4a", 0, 0.4819, 0.3015]], "relaxed_in": "r²SCAN", "starting_structure": "a calculated one from the Alexandria database"}, "ground_state": {"method": "r²SCAN", "program": "our DFT code", "energy_above_hull_meV_per_atom": 0, "magnetic_order_without_4f_moments": "antiferromagnetic"}, "notes_on_the_results": {"notes": ["Every transition is moved up by 0.37 eV, which makes the least direct gap 1.04 eV, as in HSE06. That is also its band gap.", "The transition across r²SCAN's least direct gap is weak: its Kane energy 2|p|²/m is 0.25 eV, as a mean over polarisations (0.00 along a, 0.00 along b and 0.76 along c). The first transition at that point whose mean Kane energy is 1 eV or more lies 2.09 eV higher.", "Some polarisation reaches 1 per μm at 1.06 eV, and at 1.46 eV all of them do, a spread of 0.41 eV. By axis, it is first reached at 1.46 eV along a, 1.12 eV along b and 1.06 eV along c.", "Up to 8 eV, the mean ε₂, smoothed by 0.1 eV, has peaks of 5.0 at 1.8 eV and 9.2 at 5.2 eV.", "Light of 589 nm lies above the direct gap, so the index there is the real part of a complex one, which we haven't tested and which can change fast with the wavelength. The mean index rises by 0.1116 from 656 to 486 nm, for an Abbe number of 14.4, which doesn't count, since the crystal absorbs at or near those wavelengths.", "Sunlight (AM1.5G) offers 46.1 mA/cm² above the band gap of 1.04 eV, of which a film 500 nm thick on a mirror, with no reflection at its front, absorbs 43.5. With only the radiative loss of a perfect absorber with that gap, a film's efficiency would be 30.0%.", "In a magnet one shift for all transitions is crude, and those within an ion's own shell, which colour many such crystals, are missing. Its magnetic order, with its orbitals, has less symmetry than the given structure, and so adds to any difference between polarisations. Domains, or warmth, would average that part out. The 4f electrons of Sm are held in the core, so every transition from or to them is missing, and the real crystal can absorb light below these onsets.", "The order of its spins splits polarisations that the given structure makes alike, so the spread of the onsets is unsure, and the birefringence may owe something to that order.", "The remaining notes are on the crystal's structure and ground state.", "Without a U, the gap in r²SCAN of a compound with moments on an open d shell can be several times too narrow."]}, "run_times": {"this_property": ["Our DFT code, HSE06 single point with band energies, 2 runs (36 atoms, 12 k-points, bands at 6 k-points, spin-polarised): 13 to 18 min each on 32 vCPUs (Intel Xeon).", "Our DFT code, PBEsol+U single point, 2 runs (36 atoms, 4 k-points, spin-polarised): 36 s each on 4 vCPUs (Intel Xeon).", "Our DFT code, PBEsol+U search for the lowest filling of the orbitals (36 atoms, 4 k-points, spin-polarised, light settings): 73 s on 4 vCPUs (Intel Xeon).", "Our DFT code, r²SCAN single point with independent-particle optics (36 atoms, 60 k-points, 336 bands, k·p interpolation between the k-points, spin-polarised): 2.6 min on 16 vCPUs (AMD EPYC).", "Our DFT code, r²SCAN single point with independent-particle optics (36 atoms, 60 k-points, 1 k-point for the optics, 110 empty bands, spin-polarised): 2.1 min on 16 vCPUs (Intel Xeon).", "Together these used 18 vCPU-hours."]}}